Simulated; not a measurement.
{"formula": "Nb2SiTe4", "space_group": "P2_1/c", "property": "electric field gradients and quadrupole couplings", "method": {"name": "r²SCAN+rVV10", "program": "dft", "known_error": "In our tests on 74 crystals, 83 quadrupole couplings of various elements lay typically 10% from the measured ones, and within 25% four times in five, though small ones can be far off."}, "notes": ["The gradients are for atoms at rest. Vzz is the tensor's principal value of largest size. A coupling is the size of eQVzz/h, for the isotope's tabulated quadrupole moment Q (Stone, IAEA, INDC(NDS)-0833, 2021). A site's number counts its element's sites in the structure's order.", "Spin–orbit coupling is left out, which can move the gradients at and beside Te. In our tests it moved some heavy elements' by next to nothing, and Bi's in Bi₂Se₃ by over half."], "caution": "The crystal's structure or ground state is in some doubt; see the notes after the results.", "structure": {"cell": {"a": 6.36, "b": 7.924, "c": 15.003, "beta": 106.88}, "sites": [["Nb", "4e", 0.1466, 0.0367, 0.2497], ["Nb", "4e", 0.3536, 0.7124, 0.2501], ["Si", "4e", 0.2499, 0.1255, 0.7503], ["Te", "4e", 0.0631, 0.2347, 0.881], ["Te", "4e", 0.1156, 0.733, 0.8808], ["Te", "4e", 0.3845, 0.5176, 0.6188], ["Te", "4e", 0.4362, 0.017, 0.6193]], "relaxed_in": "r²SCAN+rVV10", "starting_structure": "a calculated one from the Materials Project"}, "values": {"sites": {"Nb1": {"Vzz_1e21_V_per_m2": -8.66, "asymmetry": 0.06, "Vzz_axis": "towards a neighbouring Nb", "isotope": "93Nb", "quadrupole_coupling_size_MHz": 67.0, "highest_NQR_line_MHz": 11.2}, "Nb2": {"Vzz_1e21_V_per_m2": -8.7, "asymmetry": 0.06, "Vzz_axis": "towards a neighbouring Nb", "isotope": "93Nb", "quadrupole_coupling_size_MHz": 67.3, "highest_NQR_line_MHz": 11.2}, "Si": {"Vzz_1e21_V_per_m2": -7.13, "asymmetry": 0.57}, "Te1": {"Vzz_1e21_V_per_m2": -18.4, "asymmetry": 0.65}, "Te2": {"Vzz_1e21_V_per_m2": -18.4, "asymmetry": 0.63}, "Te3": {"Vzz_1e21_V_per_m2": -18.2, "asymmetry": 0.65}, "Te4": {"Vzz_1e21_V_per_m2": -18.4, "asymmetry": 0.68}}}, "ground_state": {"method": "r²SCAN+rVV10", "program": "dft", "energy_above_hull_meV_per_atom": 0, "magnetic_order": "none"}, "notes_on_the_results": {"notes": ["By Löwdin's projections, Nb1's d orbitals hold 4.42 electrons, and dxy + dx²−y² − (dxz + dyz)/2 − dz² is −0.22, with z along the axis of Vzz; Nb2's d orbitals hold 4.42 electrons, and dxy + dx²−y² − (dxz + dyz)/2 − dz² is −0.23, with z along the axis of Vzz. These counts move charge from anions to cations, so they compare only between sites with like neighbours, and to about 0.03 electron. A positive imbalance makes Vzz more positive, but uneven p orbitals, which aren't counted, often outweigh it.", "The remaining notes are on the crystal's structure and ground state.", "The ground state's band edges weren't searched for again with spin–orbit coupling, so its gap with that may be too wide.", "In r²SCAN+rVV10, a gap as narrow as this crystal's is often half the real one, or less."]}, "run_times": {"this_property": ["r²SCAN+rVV10 single point with electric field gradients (28 atoms, 60 k-points): 31 s on 16 vCPUs (AMD EPYC).", "r²SCAN+rVV10 single point (28 atoms, 60 k-points): 40 s on 16 vCPUs (AMD EPYC).", "Together these used 19 vCPU-minutes."]}}